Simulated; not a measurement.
{"formula": "CuPdGaO4", "space_group": "Imma", "property": "Bader charges", "method": {"name": "r²SCAN+U (U = 3 eV on Cu), with Bader's analysis of the density", "program": "our DFT code", "known_error": "In our tests on over 100 crystals, our DFT code's and VASP's mean charges of an element differed by 0.01 e in the median, and by about 0.3 e at most, in perchlorates, where our DFT code's match a calculation with all the electrons."}, "notes": ["Sites are numbered by element in the order of the structure's list, and are given only where an element's atoms differ by 0.05 e or more.", "A Bader charge is not an oxidation state: in a salt it's usually smaller, and in an alloy it also counts how the atoms share the space.", "Our own script averages the atoms' charges, and gives any maximum of the density on a bond between two like atoms of a non-metal or metalloid to those atoms.", "The remaining notes are on the crystal's structure and ground state.", "r²SCAN+U puts Cu's and Ag's filled d levels too high, so such a compound's gap is typically 0.8 to 1.5 eV too narrow, and can close."], "structure": {"cell": {"a": 5.897, "b": 6.071, "c": 8.48}, "sites": [["Cu", "4e", 0, 0.25, 0.633], ["Pd", "4a", 0, 0, 0], ["Ga", "4c", 0.25, 0.25, 0.25], ["O", "8h", 0, 0.0319, 0.2385], ["O", "8i", 0.2286, 0.25, 0.0131]], "relaxed_in": "r²SCAN+U (U = 3 eV on Cu)", "starting_structure": "a calculated one from the Alexandria database"}, "values": {"mean_charges_e": {"Cu": 0.88, "Pd": 1.4, "Ga": 1.97, "O": -1.06}, "charges_of_unlike_sites_e": {"O1": -1.14, "O2": -0.99}, "mean_basin_volumes_Å3": {"Cu": 12.7, "Pd": 11.3, "Ga": 7.0, "O": 11.2}}, "ground_state": {"method": "r²SCAN+U", "program": "our DFT code", "energy_above_hull_meV_per_atom": 54, "magnetic_order": "none"}, "run_times": {"this_property": ["Our DFT code, r²SCAN+U single point with Bader charges (14 atoms, 288 k-points): 52 s on 4 vCPUs (Intel Xeon)."]}}